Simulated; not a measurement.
{"series": "Capture at the (-2/-3) level of Y_Zr in Hf₀.₅Zr₀.₅O₂ in hafnia's polar orthorhombic form, with Hf and Zr in alternate (001) planes, alone and with a neighbouring defect", "what_changes": "the neighbour", "about": "These values are gathered from the members' own records, and the series may have further members that aren't given here. A pair of members is compared in the methods that have both. The methods disagree on it if two put it in opposite orders, each by more than any stated margin, and it's otherwise too close to tell if one is within that margin. Signs are counted likewise. A percentage is null where the mean size is within the margin. Agreement between methods doesn't show that they're right.", "quantities": [{"quantity": "the level above the valence band, in eV", "methods_and_checks": ["DFT, in supercells of 120 to 224 sites, with the screened hybrid HSE06, r²SCAN with 1/ε∞ of exact exchange (DD-r²SCAN), the middle-range hybrid HISS and plain r²SCAN. Each has its own band edges and its own curves, along the line between the two charges' minima. A small v is a vacancy. HSE06's levels passed their lab check, missing 55 measured ones, mostly in Si, Ge and GaN, by 0.13 eV on average (10% of the gap), while HISS's and r²SCAN's failed it. HSE06's differences within a host missed by 0.14 eV, nearly their own mean size, its only three in oxides were about 0.4 eV too shallow, and no gate oxide or silicon nitride was checked."], "members": [{"member": "Y_Zr–v_O", "note": "It lies on site 1 of O's 4 kinds (1 Hf and 2 Zr at a mean 2.11 Å in the crystal). -2 is never the stable charge. Its own record has further notes.", "HSE06": 5.24, "DD-r²SCAN": 5.7, "HISS": 6.03, "r²SCAN": 4.43}, {"member": "Ti_Hf–Y_Zr", "note": "Its own record has further notes.", "HSE06": 5.36, "DD-r²SCAN": 5.66, "HISS": 5.94, "r²SCAN": 4.46}, {"member": "Sr_Hf–Y_Zr", "note": "-2 is never the stable charge. Its own record has further notes.", "HSE06": 1.13, "DD-r²SCAN": 1.51, "HISS": 1.6, "r²SCAN": 0.45}, {"member": "Ta_Hf–Y_Zr", "note": "-2 is never the stable charge. Its own record has further notes.", "HSE06": 5.17, "DD-r²SCAN": 5.53, "HISS": 5.87, "r²SCAN": 4.35}, {"member": "W_Hf–Y_Zr", "note": "Its own record has further notes.", "HSE06": 5.07, "DD-r²SCAN": 5.53, "HISS": 5.94, "r²SCAN": 4.16}], "agreement": {"margin": 0.03, "all methods": {"on_each_member's_sign": {"agree": 5, "disagree": 0}, "on_each_pair's_order": {"agree": 7, "disagree": 2, "too_close_to_tell": 1}}, "DD-r²SCAN against HSE06": {"on_each_member's_sign": {"agree": 5, "disagree": 0}, "on_each_pair's_order": {"agree": 8, "disagree": 1, "too_close_to_tell": 1}, "mean_difference": 0.392, "mean_absolute_difference_as_percent_of_the_mean_size": 8.9, "mean_absolute_difference_in_changes_between_members_as_percent_of_their_mean_size": 4.9}, "HISS against HSE06": {"on_each_member's_sign": {"agree": 5, "disagree": 0}, "on_each_pair's_order": {"agree": 7, "disagree": 2, "too_close_to_tell": 1}, "mean_difference": 0.682, "mean_absolute_difference_as_percent_of_the_mean_size": 15.5, "mean_absolute_difference_in_changes_between_members_as_percent_of_their_mean_size": 11.7}, "r²SCAN against HSE06": {"on_each_member's_sign": {"agree": 5, "disagree": 0}, "on_each_pair's_order": {"agree": 9, "disagree": 0, "too_close_to_tell": 1}, "mean_difference": -0.824, "mean_absolute_difference_as_percent_of_the_mean_size": 18.8, "mean_absolute_difference_in_changes_between_members_as_percent_of_their_mean_size": 6.4}}}, {"quantity": "the mean of the two charges' relaxation energies, in eV", "methods_and_checks": ["DFT, in supercells of 120 to 224 sites, with the screened hybrid HSE06, r²SCAN with 1/ε∞ of exact exchange (DD-r²SCAN), the middle-range hybrid HISS and plain r²SCAN. Each has its own band edges and its own curves, along the line between the two charges' minima. A small v is a vacancy. These missed their lab check: 20 in HSE06, mostly in GaN, were too large by 0.17 eV on average (53% of their mean), as an offset and not a factor, though changes within a host were good to 28%."], "members": [{"member": "Y_Zr–v_O", "note": "It lies on site 1 of O's 4 kinds (1 Hf and 2 Zr at a mean 2.11 Å in the crystal). -2 is never the stable charge. Its own record has further notes.", "HSE06": 0.84, "DD-r²SCAN": 0.87, "HISS": 0.93, "r²SCAN": 0.74}, {"member": "Ti_Hf–Y_Zr", "note": "Its own record has further notes. HSE06's and r²SCAN's rest on an extended curve.", "HSE06": 0.91, "DD-r²SCAN": 0.96, "HISS": 1.07, "r²SCAN": 0.68}, {"member": "Sr_Hf–Y_Zr", "note": "-2 is never the stable charge. Its own record has further notes. HSE06's, DD-r²SCAN's and r²SCAN's rest on an extended curve.", "HSE06": 1.45, "DD-r²SCAN": 1.52, "HISS": 1.61}, {"member": "Ta_Hf–Y_Zr", "note": "-2 is never the stable charge. Its own record has further notes. r²SCAN's rests on an extended curve.", "HSE06": 0.94, "HISS": 1.0, "r²SCAN": 0.88}, {"member": "W_Hf–Y_Zr", "note": "Its own record has further notes. HSE06's, DD-r²SCAN's, HISS's and r²SCAN's rest on an extended curve.", "HSE06": 1.16, "DD-r²SCAN": 1.19, "HISS": 1.21}]}, {"quantity": "the classical barrier to capturing an electron, in eV, where the level is in the gap and the curves give one under 2.5", "methods_and_checks": ["DFT, in supercells of 120 to 224 sites, with the screened hybrid HSE06, r²SCAN with 1/ε∞ of exact exchange (DD-r²SCAN), the middle-range hybrid HISS and plain r²SCAN. Each has its own band edges and its own curves, along the line between the two charges' minima. A small v is a vacancy. These missed their lab check: half of 16 in HSE06 were 0.12 to 2.3 eV where the measured activation energy is under 0.09, so a high one doesn't show that the real capture is slow."], "members": [{"member": "Y_Zr–v_O", "note": "It lies on site 1 of O's 4 kinds (1 Hf and 2 Zr at a mean 2.11 Å in the crystal). -2 is never the stable charge. Its own record has further notes.", "HSE06": 0.06, "DD-r²SCAN": 0.01, "HISS": 0.06}, {"member": "Ti_Hf–Y_Zr", "note": "Its own record has further notes. r²SCAN's rests on an extended curve.", "DD-r²SCAN": 0.02, "HISS": 0.06}, {"member": "Sr_Hf–Y_Zr", "note": "-2 is never the stable charge. Its own record has further notes. r²SCAN's rests on an extended curve."}, {"member": "Ta_Hf–Y_Zr", "note": "-2 is never the stable charge. Its own record has further notes.", "HSE06": 0.08, "DD-r²SCAN": 0.01, "HISS": 0.04}, {"member": "W_Hf–Y_Zr", "note": "Its own record has further notes. DD-r²SCAN's and r²SCAN's rest on an extended curve.", "HSE06": 0.08, "DD-r²SCAN": 0.03, "HISS": 0.09}]}]}